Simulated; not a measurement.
{"formula": "Ba3ZrOs2O9", "space_group": "P6_3/mmc", "property": "magnetic ground state among collinear orders", "method": {"name": "r²SCAN", "program": "dft", "known_error": "On oxides and halides that come out as metals without a U in our tests, it told rightly whether a magnet has a net moment or is an antiferromagnet in 25 of 44, and gave moments to 32 of 38 that have no magnetic order. Its competing phases and elements may have used any of our builds. Put on one zero, their energies agreed within 0.13 meV per atom in nine of ten, but about one magnetic run in fifty ended in another state."}, "notes": ["The moments are spins alone, and a site's is that within a sphere whose radius is about 0.4 of its atom's shortest bond. That holds only a third to three quarters of a 4d or 5d ion's spin.", "A label such as O2 counts that element's sites, in the structure's order.", "The values with spin–orbit coupling rest on a further run, with no atom moved and the spins started along c. All the others leave it out.", "Without a U, r²SCAN can turn an insulating oxide or halide with moments into a metal.", "The magnetic orders were compared without spin–orbit coupling, which is strong on Os, and can change which is lowest.", "r²SCAN can give a metal moments that are too large, or that the real one lacks, and can choose the wrong order."], "caution": "Some of these results are doubtful; see the notes after them.", "values": {"magnetic_order": "antiferromagnetic", "kind_of_order_is_decided_in_this_method": false, "net_moment_μB_per_formula_unit": 0.0, "site_moments_μB": {"Os": [0.56, -0.56], "O2": [0.07, -0.07]}, "with_spin_orbit": {"sizes_of_spin_moments_μB": {"Os": 0.56}}, "without_it_on_the_same_k_points": {"sizes_of_spin_moments_μB": {"Os": 0.56}}, "list_of_orders": [{"order": "the ground state's order (spins opposed in all of the Os–Os pairs at 2.50 Å and none at 5.76 Å)", "energy_meV_per_magnetic_atom": -3.5}, {"order": "parallel spins", "energy_meV_per_magnetic_atom": 0}, {"order": "spins opposed in none of the Os–Os pairs at 2.50 Å and 1/3 at 5.76 Å (0.4 μB on Os)", "energy_meV_per_magnetic_atom": 4.9}, {"order": "spins opposed in none of the Os–Os pairs at 2.50 Å and 2/3 at 5.76 Å (0.4 μB on Os)", "energy_meV_per_magnetic_atom": 9.9}]}, "structure": {"cell": {"a": 5.815, "c": 14.321}, "sites": [["Ba", "2b", 0, 0, 0.25], ["Ba", "4f", "1/3", "2/3", 0.0953], ["Zr", "2a", 0, 0, 0], ["Os", "4f", "1/3", "2/3", 0.6629], ["O", "6h", 0.5073, 0.0146, 0.25], ["O", "12k", 0.1705, 0.341, 0.5834]], "relaxed_in": "r²SCAN", "starting_structure": "a guess, made by putting other elements into another crystal's structure, and relaxing or resizing it with learned potentials"}, "ground_state": {"method": "r²SCAN", "program": "dft", "energy_above_hull_meV_per_atom": 12}, "notes_on_the_results": {"notes": ["By their coarse meshes of k-points, the list's energies can be several meV off.", "The magnetic order is undecided, since the lowest states are too close to rank with confidence. One of them has a net moment of 2.0 μB per formula unit, and the values are for another. Spins are opposed in all of the Os–Os pairs at 2.49 Å. The spins form (001) layers 2.5 to 4.7 Å apart, two up and two down.", "This is the lowest state found from 16 collinear starts. The list's distances and energies, per Os, are from rougher runs with fewer k-points, on the structure relaxed from parallel spins. With the two compared states relaxed and with the full k-points, this state lies 2.7 meV per Os below parallel spins. The list leaves out further states, from +19.7 up.", "The Os ions lie on a symmetry axis and, by a rough count from the net moment, may have their d level partly filled. Uniform strains that split it led to no clearly lower state, but no run started from a Jahn–Teller distortion that alternates from ion to ion. So r²SCAN could have missed a gap that needs such a distortion, or an order of the orbitals or charges.", "Spin–orbit coupling takes the ground state's density of states at the Fermi level from 0.45 to 0.30 per eV per atom.", "By the formula's charges, its Os has four 5d electrons, and in an octahedron spin–orbit coupling usually leaves such an ion with no moment (J = 0). So the real crystal may well have no moments on Os, and no order of them. In our tests K₂OsBr₆ and Ba₂YIrO₆ kept their moments even with the coupling, though both are really non-magnetic (Warzanowski et al., doi:10.1103/PhysRevB.108.125120, 2023; and Hammerath et al., arXiv:1707.06027, 2017)."]}}